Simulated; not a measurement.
{"formula": "TmSCl", "space_group": "Pmmn", "property": "relaxed structure and formation energy", "method": {"name": "r²SCAN+rVV10", "program": "our DFT code", "known_error": "On layered crystals in our tests, it missed measured formation enthalpies by 0.08 eV per atom and volumes by 1.9% on average. Its competing phases and elements may have used any of our builds. Put on one zero, their energies agreed within 0.13 meV per atom in nine of ten, but about one magnetic run in fifty ended in another state."}, "notes": ["A learned potential took the relaxation's first steps, and DFT finished it. No distortion of lower symmetry was looked for, except any that an order of spins or orbitals brings, so the crystal may be unstable against one.", "The hull is built from a list of measured and predicted phases of these elements, in the same method. Most of those were relaxed by a learned potential and then loosely by DFT, which in a few left the potential's cell as it was.", "Tm is calculated as trivalent, with its 4f electrons held in the core, so their moment and levels are left out. Its PAW file is pslibrary's, regenerated with an added f projector that was set by agreement with VASP.", "Holding 4f in the core leaves false steps in formation energy from one lanthanide to the next. The energy above the hull mostly cancels these steps. A frozen 4f shell overstates the lanthanides' contraction. In our r²SCAN tests against measured cells, insulators' volumes were typically 2% too large with Pr or Nd and 1 to 2% too small with Dy to Tm, against 0.5% too large with Y, La or Lu. Tm's empty 4f level may really lie below the conduction band, and narrow the gap.", "The gap in r²SCAN+rVV10 is usually too narrow, unless a real 4f level lies inside it."], "structure": {"origin_choice": 2, "cell": {"a": 3.897, "b": 5.274, "c": 7.421}, "sites": [["Tm", "2a", 0.25, 0.25, 0.1515], ["S", "2b", 0.25, 0.75, 0.0999], ["Cl", "2b", 0.25, 0.75, 0.6144]], "relaxed_in": "r²SCAN+rVV10", "before_relaxation": {"source": "a calculated one from the Open Quantum Materials Database", "space_group": "Pmmn", "origin_choice": 2, "cell": {"a": 3.919, "b": 5.301, "c": 8.44}, "sites": [["Tm", "2a", 0.25, 0.25, 0.1348], ["S", "2b", 0.25, 0.75, 0.0869], ["Cl", "2b", 0.25, 0.75, 0.6572]]}}, "values": {"formation_energy_eV_per_atom": -2.554, "energy_above_hull_meV_per_atom": 0, "band_gap_eV": 3.26, "gap_is_direct": true, "least_direct_gap_eV": 3.26, "density_g_per_cm3": 5.15, "volume_Å3_per_atom": 25.42, "magnetic_order_without_4f_moments": "none", "dimensions_of_bonding": 2, "is_polar": false, "nearest_neighbours_Å": {"Tm–Cl": 2.61, "Tm–S": 2.66}, "neighbours": {"Tm": "2 Cl at 2.61 Å and 4 S (2 at 2.66 and 2 at 2.70 Å) [TmCl₂S₄ octahedron, angles 84 to 97°]", "S": "4 Tm (2 at 2.66 and 2 at 2.70 Å)", "Cl": "2 Tm at 2.61 Å (97° apart)"}, "shortest_distances_of_other_pairs_Å": {"Tm–Tm": 3.9}, "lowest_mixture_of_other_formulas": [{"formula": "Tm3S2Cl5", "space_group": "Pnma", "share_of_atoms": 0.667, "formation_energy_eV_per_atom": -2.6, "structure_is_by_analogy": true}, {"formula": "Tm2S3", "space_group": "Ia-3", "share_of_atoms": 0.333, "formation_energy_eV_per_atom": -2.415, "structure_is_from": "the Materials Project"}], "energy_above_that_mixture_meV_per_atom": -15}, "notes_on_the_results": {"notes": ["Through its 4 S and 2 Cl, Tm shares edges with 6 Tm, and corners with 2 Tm (Tm–S–Tm 163°).", "The strongest bonds, judged by their lengths, form layers, and the shortest contact between those is Cl–Cl at 3.69 Å.", "The formation energy is relative to hcp Tm (taken without spin, though weak 5d moments would lower that metal by about 25 meV per atom in r²SCAN with 4f frozen), orthorhombic S₈ and Cl₂ molecules.", "Another structure of this formula, one built by analogy with a form of DySCl, in space group P2_1/c, lies 10 meV per atom above the crystal.", "No moments survive from a start with parallel spins.", "The band gap is direct, at Γ."]}, "run_times": {"relaxation_and_ground_state": ["The learned potential PET-OMat, first guess at the structure, which DFT may not use (6 atoms): 8 s on 4 vCPUs (Intel Xeon).", "Our DFT code, r²SCAN+rVV10 single point (6 atoms, 48 k-points, spin-polarised): 9 s on 4 vCPUs (Intel Xeon).", "Our DFT code, r²SCAN+rVV10 relaxation, 2 runs (6 atoms): 10 s (72 k-points, 2 steps) and 21 s (48 k-points, 8 steps) on 4 vCPUs (Intel Xeon).", "Our DFT code, r²SCAN+rVV10 relaxation (6 atoms, 240 k-points, 2 steps): 5 s on 16 vCPUs (Intel Xeon).", "Our DFT code, r²SCAN+rVV10 single point with band energies, 2 runs (6 atoms, 72 k-points): 8 s (bands at 4 k-points) and 9 s (bands at 90 k-points) on 4 vCPUs (Intel Xeon).", "Together these used 5.7 vCPU-minutes."]}}